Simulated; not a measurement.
{"formula": "KFeO2", "space_group": "Pbca", "property": "relaxed structure and ground state", "method": {"name": "PBE", "program": "dft", "in_general": "The crystal is relaxed with density functional theory in a plane-wave PAW code, using PBE, a GGA functional, with spin. DFT starts from a learned potential's guess (PET-MAD or PET-OMat) where that lies near the starting structure, and from the starting structure too where the guess goes far. A few collinear magnetic orders are tried wherever a moment survives, and the relaxation keeps the starting symmetry unless such an order lowers it. All this is at 0 K, for perfectly ordered crystals, without zero-point energy, spin–orbit coupling, a Hubbard U or long-range dispersion forces."}, "values": {"volume_Å3_per_atom": 16.03, "density_g_per_cm3": 3.29, "formation_energy_eV_per_atom": -1.53, "band_gap_eV": 1.71, "least_direct_gap_eV": 1.71, "magnetic_order": "antiferromagnetic", "net_spin_moment_μB_per_formula_unit": 0.0, "largest_atomic_spin_moment_μB": 3.2}, "structure": {"cell": {"a": 5.669, "b": 11.339, "c": 15.963}, "sites": [["K", "8c", 0.1674, 0.2325, 0.1874], ["K", "8c", 0.2571, 0.0061, 0.5642], ["Fe", "8c", 0.1954, 0.2342, 0.4376], ["Fe", "8c", 0.2348, 0.5104, 0.8123], ["O", "8c", 0.0738, 0.5219, 0.2206], ["O", "8c", 0.1192, 0.7227, 0.0295], ["O", "8c", 0.1936, 0.5867, 0.4029], ["O", "8c", 0.2276, 0.166, 0.846]], "relaxed_in": "PBE", "starting_structure": "a measured one from the Crystallography Open Database", "before_relaxation": {"space_group": "Pbca", "cell": {"a": 5.577, "b": 11.227, "c": 15.89}, "sites": [["K", "8c", 0.184, 0.238, 0.18], ["K", "8c", 0.242, 0.008, 0.572], ["Fe", "8c", 0.215, 0.237, 0.435], ["Fe", "8c", 0.243, 0.506, 0.817], ["O", "8c", 0.068, 0.519, 0.216], ["O", "8c", 0.091, 0.711, 0.017], ["O", "8c", 0.157, 0.584, 0.404], ["O", "8c", 0.218, 0.169, 0.839]]}}, "measured": ["Measured at an unlisted temperature: a = 5.577 Å, b = 11.227 Å and c = 15.890 Å (Tomkowicz and Szytuła, Journal of Physics and Chemistry of Solids 38, 1117, 1977; COD 1530885). The relaxed volume is 3.1% larger. In the measured cell, the relaxed fractional coordinates put every atom within 0.29 Å of its measured place. One K atom's 2 nearest K in the measured crystal lie at a mean of 3.31 Å, and in the relaxed one the same atoms lie at a mean of 3.48 Å. One K atom's nearest Fe in the measured crystal lies at 3.19 Å, and in the relaxed one those two lie 3.34 Å apart. Either the calculation or the measurement may be at fault, since published coordinates are often much less sure than the cell."], "notes_on_the_results": {"notes": ["Relaxed KFeO₂: space group Pbca, 64 atoms in the primitive cell, 16.03 Å³ per atom, 3.29 g/cm³", "Neighbours: K1 has 8 O at 2.80 to 3.42 Å, 2 Fe at 3.34 and 3.42 Å and 3 K (1 at 3.37 and 2 at 3.47 Å) [2 more O at 3.86 to 3.90 Å]. K2 has 8 O (4 at 2.72 to 2.77 and 4 at 3.20 to 3.58 Å), 3 Fe (1 at 3.30, 1 at 3.42 and 1 at 3.49 Å) and 2 K at 3.37 and 3.44 Å [2 more O at 3.79 to 3.89 Å]. Fe1 and Fe2 have 4 O at 1.86 to 1.87 Å [FeO₄ tetrahedron, angles 106 to 114°]. O1 has 2 Fe at 1.86 Å (137° apart) and 4 K at 2.72 to 3.37 Å. O2 has 2 Fe at 1.86 and 1.87 Å (138° apart) and 3 K (1 at 2.77, 1 at 2.80 and 1 at 3.20 Å). O3 has 2 Fe at 1.86 and 1.87 Å (133° apart) and 4 K (3 at 2.74 to 3.00 and 1 at 3.40 Å). O4 has 2 Fe at 1.86 Å (145° apart) and 4 K (2 at 2.80, 1 at 3.42 and 1 at 3.53 Å). The shortest Fe–Fe distance is 3.43 Å.", "DFT ends in this structure both from the starting structure and from a learned potential's guess.", "Formation energy: −1.530 eV per atom, from bcc K (space group Im-3m), ferromagnetic bcc Fe (space group Im-3m) and O₂ molecules.", "Magnetism: antiferromagnetic, with no net moment. Spins are opposed in all of the Fe1–Fe2 pairs at 3.43 Å and in all of the Fe2–Fe2 pairs at 3.46 Å. The spins form alternating (001) layers, 2.0 Å apart. The pairs that O bridges at over 140° are Fe–O–Fe at 3.54 Å (145°), all opposed. The moments within atomic spheres, whose radii are about 0.4 of each atom's shortest bond and so grow with it, are Fe1 ±3.20, Fe2 ±3.19 μB.", "This is the lowest state found from 86 collinear starts. On the structure relaxed from parallel spins, rougher runs with fewer k-points give the states these energies in meV per Fe, by the share of pairs that are opposed: this order (all of Fe1–Fe2 at 3.46 Å, all of Fe2–Fe2 at 3.50 Å, all of Fe1–Fe1 at 3.52 Å, all of Fe1–Fe2 at 3.57 Å and none of Fe2–Fe2 at 5.71 Å), −587; 3/4 of Fe1–Fe2 at 3.46 Å, all of Fe2–Fe2 at 3.50 Å, all of Fe1–Fe1 at 3.52 Å, 3/4 of Fe1–Fe2 at 3.57 Å and none of Fe2–Fe2 at 5.71 Å, −522; 3/4 of Fe1–Fe2 at 3.46 Å, all of Fe2–Fe2 at 3.50 Å, all of Fe1–Fe1 at 3.52 Å, 3/4 of Fe1–Fe2 at 3.57 Å and 1/4 of Fe2–Fe2 at 5.71 Å, −522; parallel, 0. With each relaxed and with the full k-points, this state lies 648 meV per Fe below parallel spins. The list leaves out further states, from −519 up.", "Band gap (PBE): 1.71 eV, direct, at a point near k = (0.4, 0, 0). Here k is in the reciprocal axes of the conventional cell."]}, "run_times": {"this_calculation": ["The learned potential PET-OMat, first guess at the structure, which DFT may not use (64 atoms): 15 s on 4 vCPUs (AMD EPYC).", "PBE single point, 3 runs (64 atoms): from 52 s (16 k-points, light settings) to 81 s (8 k-points, spin-polarised) on 4 vCPUs (AMD EPYC), summing to 3.5 min.", "PBE single point, 90 runs (spin-polarised): from 16 s (64 atoms, 16 k-points, light settings) to 2.1 min (64 atoms, 48 k-points) on 16 vCPUs, summing to 64 min.", "PBE relaxation, 3 runs (64 atoms, spin-polarised): from 41 s (8 k-points, 5 steps) to 3.6 min (40 k-points, 7 steps) on 16 vCPUs, summing to 6.1 min.", "PBE single point with band energies, 2 runs (64 atoms, 40 k-points, spin-polarised): 2.1 min (bands at 17 k-points) and 3.7 min (bands at 39 k-points) on 16 vCPUs (Intel Xeon).", "Together these used 20 vCPU-hours."]}}